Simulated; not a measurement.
{"series": "The residual resistivity of Al (fcc) with Ni on sites of Al", "what_changes": "their number", "about": "These values are gathered from the members' own records, and the series may have further members that aren't given here. A pair of members is compared in the methods that have both. The methods disagree on it if two put it in opposite orders, each by more than any stated margin, and it's otherwise too close to tell if one is within that margin. Signs are counted likewise. A percentage is null where the mean size is within the margin. Agreement between methods doesn't show that they're right.", "quantities": [{"quantity": "the residual resistivity, in µΩ·cm", "methods_and_checks": ["The Kubo–Greenwood formula on plane-wave DFT in VASP, with our own extrapolation from an added scattering rate η to none, in three random supercells of about 200 sites, with their atoms at rest after relaxations by a learned potential and then PBEsol. The cells' scatter leaves a value unsure by several per cent or more, in all the methods alike, so close members' order is unsure. We didn't calculate whether a crystal would hold so much disorder. We compared about 680 of our results with about 3 defects for each 100 sites, in PBEsol, with the dilute limit by another method and program, which they needn't match exactly. In hosts with ample carriers, about 530 defects with no spin gave a median of 0.99 times that limit, with four fifths between 0.78 and 1.22 times, and all between 0.3 and 2.5. Another 70 weak scatterers, whose limit is under 5 µΩ·cm, gave 0.8 to 2.3 times, and 34 that were run with spin 0.2 to 1.9. In semimetals and other hosts with few carriers, 46 gave 0.1 to 3.3 times. That leaves out the cases that we call unresolved and ten whose guests lay in another place, and no larger amount was compared. The functionals share these errors, so their spread is no bound on them. This method narrowly passed its lab check on crystals. r²SCAN (or PBEsol, for three with moments) was off by a factor of 1.32 on average, where our limit for passing is 1.35, against the measured residual resistivities of 21 crystals with 2 to 26% of vacancies or solutes. It gave 0.6 to 1.3 times the measured value, but 3.5 times for one nitride whose perfect crystal is unstable. It put in the right order all ten pairs that differ only in amount, and whose measured values differ by over 20%. None had interstitials or exchanged atoms, and none was of NiAl, TiN, Ru, Mo, Rh or Ir."], "members": [{"member": "2.9 for each 100 of all its sites", "r²SCAN": 4.6, "PBEsol": 4.4, "LDA": 4.3}, {"member": "12.0 for each 100 of all its sites", "r²SCAN": 21.8, "PBEsol": 20.0, "LDA": 19.4}], "agreement": {"margin": 2.0, "all methods": {"on_each_member's_sign": {"agree": 2, "disagree": 0}, "on_each_pair's_order": {"agree": 1, "disagree": 0}}, "PBEsol against r²SCAN": {"on_each_member's_sign": {"agree": 2, "disagree": 0}, "on_each_pair's_order": {"agree": 1, "disagree": 0}, "mean_difference": -1.0, "mean_absolute_difference_as_percent_of_the_mean_size": 7.6, "mean_absolute_difference_in_changes_between_members_as_percent_of_their_mean_size": 9.3}, "LDA against r²SCAN": {"on_each_member's_sign": {"agree": 2, "disagree": 0}, "on_each_pair's_order": {"agree": 1, "disagree": 0}, "mean_difference": -1.35, "mean_absolute_difference_as_percent_of_the_mean_size": 10.2, "mean_absolute_difference_in_changes_between_members_as_percent_of_their_mean_size": 12.2}}}]}